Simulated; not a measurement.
{"step": "SiI3OCH(CH3)2* → CH3CH(CH3)O* + SiI3*", "face": "C54-TiSi₂(131)", "about": "Part of a network of reactions for the thermal atomic layer deposition of TiSi2 on itself. The slab was cut from the crystal at rev-vdW-DF2's lattice (a = 4.805, b = 8.267, c = 8.541 Å), and is 7.5 Å thick, with its lowest 50% of atoms held and Si and Ti outermost. In rev-vdW-DF2 its surface energy is 10% above that of the lowest face that was tried, (111), at chemical potentials midway between those of the film's equilibria with its two neighbouring solids. In rev-vdW-DF2's tests of this slab with Cl, CO and an adatom, a finer k-mesh than the energies' moved an energy of adsorption by up to 0.01 eV (0.8%), a wider cell (where the site was the same) by 0.008 eV (0.5%), and more held layers by 0.01 eV (0.7%), where the percentages are of those energies' mean size. By rev-vdW-DF2's static energies this ending would take up more Si even at the film's Si-poor limit, so a lone fragment here binds to a face that would probably be partly covered. The film is taken to be this form of the crystal, though it may grow in another, or be amorphous.", "method": "Plane-wave PAW DFT in our DFT code. rev-vdW-DF2 made the structures and vibrations, from starts that learned potentials proposed, and r²SCAN+rVV10, optB88-vdW and RPBE are single points on those structures. optB88-vdW is close kin to rev-vdW-DF2, so their agreement shows little, and RPBE has no dispersion, so it binds large fragments too weakly. A star marks what is adsorbed. Each fragment is alone in its cell on a clean face, where a film that grows is crowded and rough. Energies are electronic, with no zero-point energy unless they say so. The slab is Ti24Si48, with its lowest 36 atoms held, in a cell of 1.11 nm² by 27.5 Å, with a dipole correction. Its k-mesh is 2×2 shifted for structures and 3×3 shifted for energies, which are extrapolated from a Gaussian smearing of 0.2 eV. Each energy had a search for lower electronic states. rev-vdW-DF2's also tested for a magnet, and the other methods have spin only where it found one. Wavenumbers are with the slab held still, so by the reduced mass the stretch of a bond to one of its atoms is too low, by up to about half where that atom is much the lighter. Reactants and products are each at their lowest found, and apart, from runs that aren't among those timed here. For a metal complex that any cycle doses, a whole silane, H2, O2, O3 and N2O, that is only among the forms in which it lands from the gas. Free molecules and solids were relaxed in rev-vdW-DF2 too, in cells and meshes of their own, and each method has one cutoff for them and the slab. Atoms count as bonded within 1.22 times the sum of their covalent radii plus 0.1 Å, and hollows of different stacking aren't told apart.", "search": "The learned potential PET-MAD began 18 scans and 40 guesses with the bonds half made, and refined the lowest, which it also tried at 24 other places. Another learned potential climbed from 32 copies of the lowest tops. DFT tried 2 of the lowest paths, and a lower one may exist. Moves between sites and conformers are taken to be faster than the step. One calculator jumped between all these structures, which is the likely cause of any warning on its trajectory's energy.", "known_errors": ["Against 15 barriers of small molecules on Ru, Rh, Ir and NiAl, derived from measurements (three are those of functionals that match molecular beams, one of them RPBE), the mean absolute error was 0.41 eV (46% of the mean size) in rev-vdW-DF2, 0.50 (55%) in r²SCAN+rVV10, 0.35 (39%) in optB88-vdW and 0.16 (18%) in RPBE. On average rev-vdW-DF2 put the 7 from the gas 0.56 eV (77%) too low, the 5 splittings on the surface 0.29 eV (31%) too low and the 3 recombinations 0.28 eV (22%) too high. In rev-vdW-DF2, 29 differences between them of over 0.2 eV (0.87 on average) were 58% off, and 86% had the right sign. So rev-vdW-DF2 missed our pass mark (0.2 eV and 25%, with differences under 50% off and 85% right in sign). RPBE met it. Trends between faces are barely tested. No measured case had a halogen, a precursor or a large ligand, or was on Mo or a silicide.", "A random 162 steps were searched again on PET-MAD alone, about three times as hard and from another seed. In rev-vdW-DF2 its top was over 0.1 eV lower (about 14% of a typical barrier) in 24, and that much higher in 11. Only 10 of the lower ones were converged saddles that lead to the products, and those were at most 0.5 eV lower.", "As a test of the program alone, VASP made r²SCAN+rVV10 single points on the same structures for 1099 steps of smaller fragments without spin. Its barriers differed from our DFT code's by a mean 0.004 eV (0.6% of their mean size), and by at most 0.03."], "outcome": "The top is a saddle that was converged on DFT's forces, with a negative curvature along its mode. DFT relaxations from its two sides gave the structures before and after it. Those could stop at 0.05 eV/Å, so either may be a shelf and no true minimum.", "top_above_the_reactants_eV": {"rev-vdW-DF2": 0.48, "r²SCAN+rVV10": 0.61, "optB88-vdW": 0.5, "RPBE": 0.42, "range": "0.19 eV, 38% of their mean size (0.13 eV without RPBE)"}, "top_above_the_free_molecule_eV": {"rev-vdW-DF2": -2.46, "r²SCAN+rVV10": -2.19, "optB88-vdW": -2.48, "RPBE": -0.47, "range": "2.01 eV, 106% of their mean size (0.29 eV without RPBE)", "signs": "agree"}, "reaction_energy_eV": {"rev-vdW-DF2": -0.95, "r²SCAN+rVV10": -0.95, "optB88-vdW": -0.97, "RPBE": -1.3, "range": "0.35 eV, 34% of their mean size (0.02 eV without RPBE)", "signs": "agree"}, "rates": {"about": "By transition-state theory, at kT/h over the highest in free energy of the top and the two sides, with no tunnelling, diffusion or count of equivalent paths. Where two fragments meet, a constant is per site, and is to be multiplied by both coverages. The adsorbate's atoms vibrate harmonically on a rigid slab, with imaginary modes and those under 50 cm⁻¹ raised to that, which understates the entropy of what is loosely bound.", "°C": [200, 300, 400], "forward": {"rev-vdW-DF2_zero_point_change_to_the_top_eV": -0.03, "rev-vdW-DF2_prefactor_over_the_top_at_300_°C_per_s": "1.4e+13", "log10_rate_constant_per_s": {"rev-vdW-DF2": [8.4, 9.2, 9.8], "r²SCAN+rVV10": [6.9, 8.0, 8.8], "optB88-vdW": [8.1, 9.0, 9.7], "RPBE": [9.0, 9.8, 10.3], "range": [2.1, 1.8, 1.5], "range_without_RPBE": [1.5, 1.2, 1.0]}}, "backward": {"rev-vdW-DF2_zero_point_change_to_the_top_eV": -0.02, "rev-vdW-DF2_prefactor_over_the_top_at_300_°C_per_s": "2.6e+12", "log10_rate_constant_per_s": {"rev-vdW-DF2": [-2.6, 0.0, 1.9], "r²SCAN+rVV10": [-4.1, -1.2, 0.8], "optB88-vdW": [-3.1, -0.3, 1.6], "RPBE": [-5.7, -2.5, -0.3], "range": [3.1, 2.5, 2.2], "range_without_RPBE": [1.5, 1.2, 1.1]}}, "from_the_gas": {"about": "Of an ideal gas that is trapped at every collision, and then either leaves or takes this step, on 15 sites a nm².", "collisions_per_site_and_s_at_10_Pa": [3700.0, 3400.0, 3100.0], "log10_chance_per_collision": {"rev-vdW-DF2": [0.0, 0.0, 0.0], "r²SCAN+rVV10": [0.0, 0.0, 0.0], "optB88-vdW": [0.0, 0.0, 0.0], "RPBE": [-0.6, -1.2, -1.7], "range": [0.6, 1.2, 1.7], "range_without_RPBE": [0.0, 0.0, 0.0]}}}, "in_rev-vdW-DF2": {"apart": {"SiI3OCH(CH3)2*": "O to 1 Ti; Si to 2 Ti; I to 1 Si and 1 Ti; I to 1 Ti", "CH3CH(CH3)O*": "O to 1 Ti", "SiI3*": "I to 1 Ti (×2); Si to 1 Si and 2 Ti"}, "along_the_path": {"before": {"eV_against_the_top_on_the_structures_mesh": -0.49, "parting_O11–Si12_Å": 1.75, "bonded": "O to 1 Ti; Si to 2 Ti; I to 1 Si and 1 Ti; I to 1 Ti"}, "top": {"eV_against_the_top_on_the_structures_mesh": 0.0, "parting_O11–Si12_Å": 2.44, "bonded": "O to 1 Ti; Si to 1 Si and 2 Ti; I to 1 Si and 1 Ti; I to 1 Ti"}, "after": {"eV_against_the_top_on_the_structures_mesh": -0.47, "parting_O11–Si12_Å": 3.64, "bonded": "O to 1 Ti; Si to 1 Si; I to 1 Si and 1 Ti; I to 1 Ti"}}, "at_the_top": {"bonds_to_the_slab_Å": {"O11–Ti(s)": [1.88], "Si12–Ti(s)": [2.72, 3.11], "Si12–Si(s)": [2.77], "I13–Si(s)": [2.82], "I13–Ti(s)": [3.06], "I14–Ti(s)": [2.73]}, "own_bonds_Å": {"C1–C5": 1.52, "C5–C7": 1.52, "C5–O11": 1.45, "Si12–I13": 3.07, "Si12–I14": 2.77, "Si12–I15": 2.6}, "bader_charge_e": -1.1, "bader_charges_e": {"C1": 0.02, "C5": 0.46, "C7": 0.02, "O11": -1.11, "Si12": 0.59, "I13": -0.35, "I14": -0.38, "I15": -0.39}, "work_function_eV": {"clean": 4.38, "with_it": 4.56}, "d_band_centre_of_the_bonded_atoms_when_clean_eV": 1.04, "largest_move_of_a_slab_atom_Å": 0.23, "wavenumbers_cm-1": "201i 16 32 38 42 50 59 62 73 79 82 106 114 130 139 190 230 246 280 286 399 420 537 819 903 905 917 1079 1120 1150 1306 1314 1347 1363 1425 1428 1438 1449 2880 2936 2941 3007 3011 3016 3018", "structure_Å": "C1 0.00 0.00 3.98; H2 -0.94 0.08 3.41; H3 0.03 -0.97 4.49; H4 0.01 0.79 4.74; C5 1.20 0.16 3.07; H6 1.16 1.15 2.58; C7 2.53 0.02 3.79; H8 3.37 0.13 3.09; H9 2.61 -0.96 4.28; H10 2.62 0.81 4.56; O11 1.14 -0.82 2.00; Si12 0.85 -3.24 1.92; I13 3.92 -3.36 2.10; I14 -1.85 -3.06 2.49; I15 1.17 -4.19 4.32; Ti(s) 1.22 -0.72 0.12; Ti(s) 2.18 -3.66 -0.41; Si(s) 0.06 -5.07 0.00; Si(s) 3.77 -1.71 -0.19; Ti(s) -2.42 -3.92 -0.03"}}, "doubts": ["Some of these results are doubtful; see the notes after them."], "notes_on_the_results": {"doubts": ["On PET-MAD the molecule broke as it landed in 53 of 112 tries, so it probably also has a faster way to split than this one."]}, "run_times": ["a search for a fragment's poses with the learned potential PET-MAD (87 atoms): 2,057 s on 16 vCPUs (Intel Xeon).", "a search for a step's saddles with the learned potential PET-MAD (87 atoms): 1,459 s on 16 vCPUs (Intel Xeon).", "rev-vdW-DF2 search for a saddle and its ends in our DFT code, with the learned potential PET-MAD choosing the steps, 2 runs (87 atoms): 979 to 1,169 s each on 16 vCPUs (Intel Xeon).", "rev-vdW-DF2 relaxation of a slab in our DFT code (72 atoms): 31 s on 16 vCPUs (AMD EPYC).", "rev-vdW-DF2 single point on a slab in our DFT code, with a search for lower electronic states, 3 runs (72 to 87 atoms): 82 to 1,055 s each on 16 vCPUs (Intel Xeon).", "r²SCAN+rVV10 single point on a slab in our DFT code, with a search for lower electronic states, 2 runs (72 to 87 atoms): 293 to 498 s each on 16 vCPUs (Intel Xeon).", "optB88-vdW single point on a slab in our DFT code, with a search for lower electronic states, 2 runs (72 to 87 atoms): 39 to 48 s each on 16 vCPUs (AMD EPYC).", "RPBE single point on a slab in our DFT code, with a search for lower electronic states, 2 runs (72 to 87 atoms): 40 to 91 s each on 16 vCPUs (AMD EPYC, Intel Xeon).", "searches for saddles and their ends with a learned potential, and not DFT (87 atoms): 42 s on one shared H100.", "rev-vdW-DF2 force constants of an adsorbate by finite differences in our DFT code, 3 runs (87 atoms): 541 to 1,766 s each on 16 vCPUs (AMD EPYC, Intel Xeon)."]}